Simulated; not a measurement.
{"material": "amorphous Sr₀.₇Ti₀.₃O₁.₃ on 3C-SiC", "family": "amorphous insulators on silicon, germanium and other cubic channels", "design": {"channel": "3C-SiC", "host": "Sr", "guest": "Ti", "share": 0.3, "nitrogen": 0}, "what": "one cell of amorphous Sr₀.₇Ti₀.₃O₁.₃", "formula": "Sr31Ti13O57", "method": "Quenched from the melt with the learned potential PET-MAD, which also gave the vibrations, and relaxed with its cell in r²SCAN (our DFT code). The gap with vibrations is from one snapshot, so its difference from the gap at rest is noisy. A gap is at Γ. It passes over one filled level for every 20 anions, and up to as many empty ones that are spread over fewer than ten atoms. The optical permittivity is from r²SCAN in VASP.", "check_against_measurements": {"summary": "This method failed its check, against internal photoemission from one group on 12 channels and photoemission from seven groups on silicon. Between channels, a change in the insulator's conduction edge over the channel's valence edge was 0.68 eV off (root mean square), where 0.5 was allowed and predicting no change gives 0.70. A change of insulator was 0.69 eV off for electrons, against 0.64, and 0.87 for holes, against 0.92. Without silica, both were about twice as far off as predicting no change. Against internal photoemission, the conduction edges of insulators other than silica lay 0.5 eV too low on silicon, on average, and 0.5 eV too high on germanium. Barriers for holes were 0.7 eV too high on average, and Al₂O₃'s and HfO₂'s on silicon 0.9 to 2.3 eV too high. Nine of the alloy channels weren't compared, SiGe among them. The channel's gap, which the barrier for electrons subtracts, is unchecked, as are the density, the permittivity and the bonds.", "properties": {}}, "caveats": ["By our own rule, a cell is partly crystallised if its cations' strongest Bragg peak is over half a perfect crystal's. Glassy ones have 0.15 to 0.4 of it, and some lie between.", "The hybrid's gaps of these glasses can miss those of real films by about 2 eV either way. Silica's is 9.9 eV against a measured 8.9 (Afanas'ev and Stesmans, 2000)."], "quench_ps": 13.8, "partly_crystallised": false, "density_g_cm3": 3.854, "optical_permittivity_zz": 3.143, "gap_ev": {"r2scan": 3.545, "hse06": 4.515, "dielectric_dependent_pbe0": 5.831, "dielectric_dependent_pbe0_with_vibrations": 5.632}, "cations": {"Sr": {"anions_around": 5.774, "median_bond_angstrom": 2.548}, "Ti": {"anions_around": 4.0, "median_bond_angstrom": 1.815}}, "largest_force_left_ev_angstrom": 0.034, "structure_from_learned_potential": {"lattice_angstrom": [[12.315, 0.0, 0.0], [0.0, 12.315, 0.0], [0.0, 0.0, 12.315]], "sites_fractional": [["O", 0.1459, 0.1784, 0.2877], ["O", 0.5486, 0.4559, 0.385], ["Ti", 0.5939, 0.8347, 0.163], ["O", 0.6586, 0.2136, 0.9785], ["Sr", 0.1529, 0.6563, 0.8928], ["Sr", 0.5055, 0.8596, 0.844], ["O", 0.3689, 0.1692, 0.1816], ["Sr", 0.3764, 0.3687, 0.287], ["O", 0.6632, 0.9644, 0.177], ["O", 0.7647, 0.4061, 0.3057], ["Sr", 0.064, 0.1244, 0.0932], ["O", 0.8946, 0.6845, 0.3106], ["Ti", 0.7257, 0.952, 0.7504], ["Ti", 0.4949, 0.8225, 0.4177], ["O", 0.3304, 0.772, 0.7788], ["Sr", 0.8365, 0.8857, 0.2582], ["Sr", 0.2176, 0.3448, 0.8136], ["Sr", 0.04, 0.9175, 0.638], ["O", 0.8548, 0.903, 0.6996], ["Sr", 0.7372, 0.8763, 0.5208], ["O", 0.9326, 0.5906, 0.9146], ["Ti", 0.9451, 0.7066, 0.4454], ["Ti", 0.0072, 0.1345, 0.8323], ["Sr", 0.3692, 0.0077, 0.5598], ["O", 0.754, 0.5583, 0.7571], ["O", 0.2676, 0.9644, 0.2572], ["O", 0.6153, 0.24, 0.4417], ["O", 0.316, 0.6456, 0.0282], ["O", 0.9821, 0.2274, 0.4887], ["O", 0.0101, 0.9698, 0.2089], ["Ti", 0.2911, 0.5052, 0.0668], ["O", 0.0765, 0.3903, 0.6501], ["O", 0.6915, 0.7303, 0.1949], ["Sr", 0.3259, 0.8168, 0.1334], ["O", 0.1827, 0.4618, 0.9756], ["O", 0.9814, 0.8481, 0.4521], ["O", 0.7161, 0.5422, 0.0132], ["O", 0.3557, 0.2252, 0.8847], ["O", 0.7045, 0.0828, 0.6903], ["O", 0.9466, 0.7986, 0.0804], ["Sr", 0.7679, 0.0704, 0.0323], ["Sr", 0.8602, 0.6295, 0.1206], ["Sr", 0.0978, 0.5784, 0.273], ["Sr", 0.0029, 0.3927, 0.0059], ["O", 0.6033, 0.7321, 0.4624], ["O", 0.9713, 0.477, 0.1766], ["O", 0.9043, 0.2295, 0.1299], ["Sr", 0.9191, 0.8444, 0.8878], ["O", 0.0638, 0.6207, 0.4758], ["Sr", 0.1926, 0.8483, 0.3967], ["Sr", 0.1989, 0.2243, 0.5044], ["O", 0.8274, 0.672, 0.5289], ["O", 0.918, 0.2014, 0.7266], ["O", 0.5142, 0.8097, 0.042], ["Ti", 0.4161, 0.1764, 0.762], ["O", 0.7178, 0.9351, 0.8958], ["O", 0.4106, 0.0239, 0.7622], ["O", 0.3246, 0.2231, 0.6553], ["Sr", 0.5284, 0.6054, 0.0099], ["Sr", 0.5469, 0.0959, 0.3109], ["O", 0.8308, 0.3824, 0.9034], ["O", 0.6306, 0.8512, 0.693], ["O", 0.1448, 0.7602, 0.2191], ["Sr", 0.4739, 0.2487, 0.0356], ["O", 0.0798, 0.2321, 0.9149], ["O", 0.5324, 0.2611, 0.7262], ["Ti", 0.0705, 0.8567, 0.1342], ["O", 0.2962, 0.3892, 0.4641], ["Sr", 0.2269, 0.9339, 0.8403], ["Ti", 0.2803, 0.1082, 0.281], ["O", 0.2599, 0.5435, 0.7683], ["Ti", 0.8008, 0.524, 0.8911], ["O", 0.9449, 0.0457, 0.933], ["O", 0.5093, 0.6457, 0.8248], ["Ti", 0.9637, 0.2984, 0.6189], ["Sr", 0.9198, 0.5493, 0.657], ["O", 0.4247, 0.5858, 0.6217], ["O", 0.2528, 0.4928, 0.2076], ["Sr", 0.9447, 0.3244, 0.2918], ["O", 0.5794, 0.286, 0.218], ["Sr", 0.0116, 0.0527, 0.3908], ["O", 0.3611, 0.1398, 0.4029], ["O", 0.1053, 0.0608, 0.7577], ["O", 0.4238, 0.4396, 0.0625], ["O", 0.5459, 0.954, 0.4527], ["O", 0.1698, 0.007, 0.5069], ["Sr", 0.715, 0.2556, 0.7951], ["Sr", 0.6182, 0.6547, 0.6543], ["Sr", 0.7417, 0.3458, 0.0915], ["Sr", 0.7697, 0.1633, 0.5277], ["O", 0.4828, 0.8223, 0.2645], ["Sr", 0.4667, 0.3561, 0.5613], ["Ti", 0.379, 0.6345, 0.7524], ["O", 0.1653, 0.8981, 0.0288], ["O", 0.0806, 0.8062, 0.7911], ["O", 0.8448, 0.3753, 0.6009], ["Ti", 0.6337, 0.3466, 0.34], ["Sr", 0.2247, 0.5287, 0.5669], ["O", 0.8128, 0.0186, 0.4069], ["Sr", 0.7045, 0.6008, 0.3612], ["O", 0.3645, 0.818, 0.4797]]}, "structure_after_r2scan": {"lattice_angstrom": [[12.063, -0.157, 0.156], [-0.157, 11.958, 0.033], [0.156, 0.033, 12.702]], "sites_fractional": [["O", 0.1166, 0.1817, 0.3058], ["O", 0.5321, 0.4663, 0.3581], ["Ti", 0.5944, 0.8317, 0.1625], ["O", 0.6528, 0.2058, 0.9747], ["Sr", 0.168, 0.641, 0.8866], ["Sr", 0.5151, 0.8636, 0.8436], ["O", 0.3053, 0.1938, 0.1647], ["Sr", 0.3613, 0.3734, 0.2804], ["O", 0.6703, 0.9633, 0.1748], ["O", 0.7551, 0.4077, 0.2931], ["Sr", 0.0815, 0.1161, 0.0984], ["O", 0.8915, 0.6827, 0.3202], ["Ti", 0.7448, 0.9411, 0.7478], ["Ti", 0.4762, 0.8166, 0.414], ["O", 0.3483, 0.7657, 0.7706], ["Sr", 0.8323, 0.8828, 0.2641], ["Sr", 0.225, 0.3411, 0.8039], ["Sr", 0.0458, 0.9013, 0.643], ["O", 0.8697, 0.8713, 0.7176], ["Sr", 0.707, 0.914, 0.5187], ["O", 0.9582, 0.5876, 0.9486], ["Ti", 0.924, 0.712, 0.4542], ["Ti", 0.0226, 0.1176, 0.8458], ["Sr", 0.3455, 0.0332, 0.5485], ["O", 0.7989, 0.5925, 0.7783], ["O", 0.2749, 0.9732, 0.2645], ["O", 0.5931, 0.2561, 0.4296], ["O", 0.3245, 0.6485, 0.0181], ["O", 0.9629, 0.2242, 0.5134], ["O", 0.0202, 0.9586, 0.2306], ["Ti", 0.2981, 0.5051, 0.0612], ["O", 0.0707, 0.3761, 0.6615], ["O", 0.6886, 0.7227, 0.1933], ["Sr", 0.3237, 0.8134, 0.1371], ["O", 0.1973, 0.4515, 0.9682], ["O", 0.9171, 0.8632, 0.462], ["O", 0.73, 0.5396, 0.0167], ["O", 0.3897, 0.2469, 0.8583], ["O", 0.7333, 0.066, 0.667], ["O", 0.9313, 0.8038, 0.0927], ["Sr", 0.7755, 0.0634, 0.0276], ["Sr", 0.869, 0.6161, 0.1379], ["Sr", 0.1032, 0.5642, 0.2956], ["Sr", 0.0151, 0.3817, 0.0165], ["O", 0.5977, 0.7465, 0.4572], ["O", 0.983, 0.4622, 0.1898], ["O", 0.9038, 0.2187, 0.1188], ["Sr", 0.9233, 0.8158, 0.895], ["O", 0.0625, 0.6629, 0.4896], ["Sr", 0.1725, 0.8523, 0.3829], ["Sr", 0.1817, 0.2598, 0.5026], ["O", 0.8163, 0.6373, 0.5295], ["O", 0.9208, 0.1866, 0.7602], ["O", 0.5176, 0.8134, 0.0436], ["Ti", 0.4325, 0.1831, 0.738], ["O", 0.7167, 0.9387, 0.8879], ["O", 0.414, 0.0295, 0.7488], ["O", 0.3304, 0.2296, 0.6403], ["Sr", 0.5428, 0.6064, 0.0094], ["Sr", 0.5782, 0.0852, 0.3138], ["O", 0.8449, 0.38, 0.9045], ["O", 0.6381, 0.8468, 0.6949], ["O", 0.1373, 0.7479, 0.215], ["Sr", 0.4603, 0.2412, 0.0335], ["O", 0.0996, 0.2174, 0.9236], ["O", 0.5592, 0.2509, 0.6811], ["Ti", 0.065, 0.8512, 0.1384], ["O", 0.2747, 0.4304, 0.452], ["Sr", 0.2341, 0.9247, 0.8437], ["Ti", 0.2592, 0.1224, 0.2839], ["O", 0.2747, 0.5377, 0.7547], ["Ti", 0.8267, 0.5279, 0.9034], ["O", 0.9617, 0.023, 0.9431], ["O", 0.5277, 0.6372, 0.8272], ["Ti", 0.9536, 0.2819, 0.6466], ["Sr", 0.9397, 0.545, 0.6542], ["O", 0.4568, 0.584, 0.6211], ["O", 0.2508, 0.5031, 0.196], ["Sr", 0.9312, 0.3021, 0.2843], ["O", 0.5693, 0.2723, 0.2075], ["Sr", 0.9854, 0.0572, 0.4095], ["O", 0.3415, 0.1778, 0.3916], ["O", 0.1173, 0.0492, 0.7583], ["O", 0.4327, 0.4396, 0.0647], ["O", 0.5096, 0.9571, 0.4552], ["O", 0.1537, 0.0028, 0.5015], ["Sr", 0.7208, 0.2478, 0.7996], ["Sr", 0.6525, 0.6518, 0.6619], ["Sr", 0.7377, 0.3384, 0.0832], ["Sr", 0.7378, 0.2037, 0.5343], ["O", 0.4822, 0.824, 0.2653], ["Sr", 0.4589, 0.3722, 0.5432], ["Ti", 0.4021, 0.6269, 0.7501], ["O", 0.1667, 0.9022, 0.0383], ["O", 0.0915, 0.7929, 0.7947], ["O", 0.8326, 0.3633, 0.6414], ["Ti", 0.6167, 0.351, 0.3199], ["Sr", 0.2639, 0.5968, 0.5487], ["O", 0.7682, 0.056, 0.3908], ["Sr", 0.6903, 0.6047, 0.3601], ["O", 0.3376, 0.7748, 0.4593]]}, "run_times": ["r²SCAN and HSE06 on the channel's crystal in our DFT code (8 atoms): 9 s on 16 vCPUs (AMD EPYC).", "melt, quench and vibrations of the glass with PET-MAD, 6 runs (101 atoms): 1,499 to 1,997 s each on 4 vCPUs (AMD EPYC).", "r²SCAN relaxation of the glass in our DFT code, 6 runs (101 atoms): 167 to 757 s each on 16 vCPUs (AMD EPYC, Intel Xeon).", "levels of the glass in our DFT code, once with HSE06 and twice with dielectric-dependent PBE0, 6 runs (101 atoms): 287 to 1,269 s each on 16 vCPUs (AMD EPYC, Intel Xeon).", "melt and quench of the insulator on the channel with PET-MAD, 10 runs (233 atoms): 551 to 1,121 s each on 16 vCPUs (AMD EPYC, Intel Xeon).", "r²SCAN relaxation of the stack in our DFT code, 10 runs (233 atoms): 143 to 611 s each on 16 vCPUs (AMD EPYC, Intel Xeon)."]}